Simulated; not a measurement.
{"formula": "CuGaO2", "space_group": "P6_3/mmc", "property": "infrared spectrum", "method": {"name": "r²SCAN, from the harmonic vibrations at Γ and the Born charges", "program": "dft", "known_error": "In our tests of r²SCAN on 200 measured infrared and Raman lines of 41 crystals, half of the frequencies were within 1.6% and nine in ten within 7%, soft ones worst, but no intensity was compared with a measurement."}, "notes": ["By symmetry, the optical modes are A1g + E1g + 2E2g, seen in Raman spectra alone; 2A2u + 2E1u, seen in infrared spectra alone; and 2B1g + 2B2u + 2E2u, seen in neither.", "Only a few kinds of bond are examined in naming a mode's motion, so it may also stretch others.", "The lines are at their harmonic, transverse frequencies. Stability away from Γ wasn't calculated. Intensities are areas, averaged over directions and for a mole of the formula as it's written. A relative one has the largest as 100, and is null where symmetry forbids the line. Brackets give the direction of the field that is absorbed. Only the main shares of the kinetic energy are given.", "The remaining notes are on the crystal's structure and ground state.", "r²SCAN puts Cu's and Ag's filled d levels too high, so such a compound's gap is typically 0.8 to 1.5 eV too narrow, and can close."], "structure": {"cell": {"a": 2.966, "c": 11.432}, "sites": [["Cu", "2c", "1/3", "2/3", 0.25], ["Ga", "2a", 0, 0, 0], ["O", "4f", "1/3", "2/3", 0.0882]], "relaxed_in": "r²SCAN", "starting_structure": "a calculated one from the Alexandria database"}, "values": {"infrared_active_lines": 4, "strongest_line_cm-1": 388, "its_intensity_km_per_mol": 1377, "total_intensity_km_per_mol": 2116, "highest_polar_longitudinal_frequency_cm-1": 755, "lines": [{"frequency_cm-1": 53, "symmetry": "E2u", "relative_intensity": null, "raman_active": false, "kinetic_energy": "Ga 72%, O 28%"}, {"frequency_cm-1": 105, "symmetry": "E2g", "relative_intensity": null, "raman_active": true, "kinetic_energy": "Cu 99%"}, {"frequency_cm-1": 133, "symmetry": "E1u (⊥ c)", "relative_intensity": 0, "raman_active": false, "kinetic_energy": "Cu 60%, Ga 35%"}, {"frequency_cm-1": 232, "symmetry": "B2u", "relative_intensity": null, "raman_active": false, "kinetic_energy": "Ga 87%"}, {"frequency_cm-1": 257, "symmetry": "B1g", "relative_intensity": null, "raman_active": false, "kinetic_energy": "Cu 89%"}, {"frequency_cm-1": 349, "symmetry": "A2u (∥ c)", "relative_intensity": 2, "raman_active": false, "kinetic_energy": "Ga 52%, Cu 47%"}, {"frequency_cm-1": 368, "symmetry": "E2u", "relative_intensity": null, "raman_active": false, "kinetic_energy": "O 72%, Ga 28%"}, {"frequency_cm-1": 370, "symmetry": "E1g", "relative_intensity": null, "raman_active": true, "kinetic_energy": "O 100%"}, {"frequency_cm-1": 388, "symmetry": "E1u (⊥ c)", "relative_intensity": 100, "raman_active": false, "kinetic_energy": "O 76%, Ga 23%"}, {"frequency_cm-1": 393, "symmetry": "E2g", "relative_intensity": null, "raman_active": true, "kinetic_energy": "O 99%"}, {"frequency_cm-1": 622, "symmetry": "A2u (∥ c)", "relative_intensity": 51, "raman_active": false, "kinetic_energy": "O 80%", "motion": "stretches Cu–O"}, {"frequency_cm-1": 717, "symmetry": "B2u", "relative_intensity": null, "raman_active": false, "kinetic_energy": "O 87%", "motion": "stretches Cu–O"}, {"frequency_cm-1": 726, "symmetry": "A1g", "relative_intensity": null, "raman_active": true, "kinetic_energy": "O 100%", "motion": "stretches Cu–O"}, {"frequency_cm-1": 767, "symmetry": "B1g", "relative_intensity": null, "raman_active": false, "kinetic_energy": "O 89%", "motion": "stretches Cu–O"}]}, "ground_state": {"method": "r²SCAN", "program": "dft", "energy_above_hull_meV_per_atom": 0, "magnetic_order": "none"}, "notes_on_the_results": {"notes": ["The Born charges, as means over directions and each element's atoms, are 1.00 for Cu, 3.21 for Ga and −2.11 for O. A line's dipole needn't follow from the mean Born charges, since their principal values run from 0.70 to 1.60 for Cu."]}, "run_times": {"this_property": ["r²SCAN DFPT Γ-point phonons, permittivity and Born charges with their ground state (8 atoms, 243 k-points, further k-points of its own for the field's response): 18 s on 16 vCPUs (AMD EPYC)."]}}